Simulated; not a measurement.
{"formula": "Ni2Pd6Au3", "space_group": "P-1", "property": "Mössbauer parameters", "of": {"nucleus": "197Au"}, "method": {"name": "r²SCAN", "program": "dft", "known_error": "Those of linear gold(I) were 11 to 38% too small, and those of square-planar gold(III) up to 1.9 mm/s off, most of all where the measured one is near zero. These runs use the DFT code's usual PAW data, as the ground state did."}, "notes": ["The hyperfine field rests on the calculated magnetic order, leaves out its orbital and dipolar parts, which can be as large, and isn't given as a value. It has hardly been tested at this nucleus, and may be several times off.", "Spin–orbit coupling is left out, which can move the gradients at and beside Au. In our tests it moved some heavy elements' by next to nothing, and Bi's in Bi₂Se₃ by over half.", "The gradients are those of the magnetic state, whose order, uneven filling of the orbitals or slight distortion can give a site a gradient or an asymmetry that the structure's symmetry forbids.", "The remaining notes are on the crystal's structure and ground state.", "r²SCAN can give a metal moments that are too large, or that the real one lacks, and can choose the wrong order."], "structure": {"cell": {"a": 4.785, "b": 6.197, "c": 6.243, "alpha": 107.29, "beta": 105.38, "gamma": 97.96}, "sites": [["Ni", "2i", 0.4523, 0.0972, 0.8037], ["Pd", "2i", 0.0885, 0.8216, 0.3614], ["Pd", "2i", 0.2749, 0.4595, 0.0906], ["Pd", "2i", 0.3672, 0.2671, 0.4604], ["Au", "1a", 0, 0, 0], ["Au", "2i", 0.1955, 0.6489, 0.7345]], "relaxed_in": "r²SCAN", "starting_structure": "a calculated one from the Alexandria database"}, "values": {"sites": {"Au1": {"isomer_shift_mm_per_s": null, "quadrupole_splitting_mm_per_s": 1.02, "Vzz_1e21_V_per_m2": 9.53, "asymmetry": 0.19, "Vzz_axis": "at 64° to its shortest bond (to Au)", "contact_hyperfine_field_T": null}, "Au2": {"isomer_shift_mm_per_s": null, "quadrupole_splitting_mm_per_s": 0.65, "Vzz_1e21_V_per_m2": 6.1, "asymmetry": 0.18, "Vzz_axis": "at 39° to its shortest bond (to Ni)", "contact_hyperfine_field_T": null}}}, "ground_state": {"method": "r²SCAN", "program": "dft", "energy_above_hull_meV_per_atom": 53, "magnetic_order": "ferromagnetic"}, "notes_on_the_results": {"notes": ["The parameters are for atoms at rest. Velocities are for the γ ray of 77.3 keV. The splitting has the sign of eQVzz, for the ground level's tabulated quadrupole moment Q of +547 mb (Stone, IAEA, INDC(NDS)-0833, 2021). A site's number counts its element's sites in the structure's order.", "At Au1 the isomer shift comes out as +1.23 mm/s.", "At Au1 the calculation gives a contact hyperfine field of −37.4 T, counted as positive along the crystal's net spin moment.", "At Au2 the isomer shift comes out as +1.14 mm/s.", "At Au2 the calculation gives a contact hyperfine field of −18.7 T, counted as positive along the crystal's net spin moment.", "By Löwdin's projections in the DFT code, Au1's d orbitals hold 9.72 electrons, and dxy + dx²−y² − (dxz + dyz)/2 − dz² is −0.02, with z along the axis of Vzz; Au2's d orbitals hold 9.72 electrons, and dxy + dx²−y² − (dxz + dyz)/2 − dz² is −0.01, with z along the axis of Vzz. These counts move charge from anions to cations, so they compare only between sites with like neighbours, and to about 0.03 electron. A positive imbalance makes Vzz more positive, but uneven p orbitals, which aren't counted, often outweigh it.", "The isomer shift is against a source in Pt, from the density at the nucleus by a straight line that is fitted to the measured shifts of 12 sites. It misses those by nearly a fifth of their range, so the shift isn't given as a value."]}, "run_times": {"this_property": ["r²SCAN single point with electric field gradients (11 atoms, 1,170 k-points, spin-polarised): 7.9 min on 16 vCPUs (Intel Xeon).", "r²SCAN single point with electric field gradients on a coarser k-mesh as a check (11 atoms, 616 k-points, spin-polarised): 2.2 min on 16 vCPUs (Intel Xeon).", "r²SCAN single point (11 atoms, 576 k-points, spin-polarised): 5.7 min on 16 vCPUs (Intel Xeon).", "Together these used 4.2 vCPU-hours."]}}